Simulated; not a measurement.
{"formula": "Na2MgTeS4", "space_group": "Imma", "property": "effective masses", "method": {"name": "r²SCAN without spin–orbit coupling or phonons, as the bare bands' conductivity masses, averaged over each edge's carriers at 300 K", "program": "The DFT code and BoltzTraP2 26.3.1", "known_error": "In our tests against HSE06 with spin–orbit coupling, r²SCAN's mean masses were 8% off for the electrons of 12 semiconductors and 13% off for the holes of nine, which were mostly too light."}, "notes": ["A carrier's mass is the harmonic mean over directions.", "The distance to the next band is the least at one k-point, among the states within 0.1 eV of the edge.", "Spin–orbit coupling on its heavy atoms can change the masses markedly.", "Coordinates of k are in the reciprocal axes of the conventional cell."], "caution": "The crystal's structure or ground state is in some doubt; see the notes after the results.", "structure": {"cell": {"a": 7.773, "b": 7.804, "c": 11.004}, "sites": [["Na", "4a", 0, 0, 0], ["Na", "4c", 0.25, 0.25, 0.25], ["Mg", "4b", 0, 0, 0.5], ["Te", "4d", 0.25, 0.25, 0.75], ["S", "8h", 0, 0.0128, 0.7418], ["S", "8i", 0.2297, 0.25, 0.5088]], "relaxed_in": "r²SCAN", "starting_structure": "a calculated one from the Alexandria database"}, "values": {"electron_mass_mₑ": 0.31, "electron_masses_by_direction_mₑ": {"along a": 0.16, "along c": 0.53, "along b": 0.63}, "electron_density_of_states_mass_mₑ": 0.58, "effective_density_of_conduction_states_at_300_K_per_cm3": 1.1e+19, "conduction_bottom_at": "zone-boundary point k = (0, 0.5, 0.5)", "distance_to_the_next_conduction_band_eV": 0.99, "hole_mass_mₑ": 0.82, "hole_masses_by_direction_mₑ": {"along c": 0.41, "along b": 1.3, "along a": 2.2}, "hole_density_of_states_mass_mₑ": 1.0, "effective_density_of_valence_states_at_300_K_per_cm3": 2.5e+19, "valence_top_at": "zone-boundary point k = (0, 0, 1)", "distance_to_the_next_valence_band_eV": 0.18}, "ground_state": {"method": "r²SCAN", "program": "dft", "energy_above_hull_meV_per_atom": 74, "magnetic_order": "none"}, "notes_on_the_results": {"notes": ["The remaining notes are on the crystal's structure and ground state.", "Without spin–orbit coupling, a narrow gap in r²SCAN of a compound of Sb, Te, Hg or Tl can be too wide as well as too narrow."]}, "run_times": {"this_property": ["r²SCAN single point with band energies, 6 runs (16 atoms, 4×4×4 k-mesh): from 5 s (bands at 38 k-points) to 21 s (bands at 253 k-points) on 16 vCPUs (Intel Xeon), summing to 89 s.", "BoltzTraP2, band interpolation and Boltzmann transport (16 atoms, 3 bands, 651 irreducible k-points): 22 s on 4 vCPUs (AMD EPYC).", "Together these used 25 vCPU-minutes."]}}